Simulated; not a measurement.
{"formula": "LiZnNbO4", "space_group": "P4_322", "property": "relaxed structure and ground state", "method": {"name": "r²SCAN+D3", "program": "dft", "in_general": "The crystal is relaxed with density functional theory in a plane-wave PAW code, using r²SCAN+D3, with spin. That is r²SCAN, a meta-GGA functional, with the D3(BJ) correction for dispersion forces. DFT starts from a learned potential's guess (PET-MAD or PET-OMat) where that lies near the starting structure, and from the starting structure too where the guess goes far. A few collinear magnetic orders are tried wherever a moment survives, and the relaxation keeps the starting symmetry unless such an order lowers it. All this is at 0 K, for perfectly ordered crystals, without zero-point energy, spin–orbit coupling or a Hubbard U. D3 adds an attraction between pairs of atoms, whose strength goes by their elements and their numbers of neighbours. It is used with Becke–Johnson damping and without its three-body term. D4 has one, but its pair terms differ too, since they depend on charges and have other fitted numbers. In the binding between layers, chains or molecules, that difference outweighed the triples in about half of 38 crystals that we compared. For some elements the pairs' strength can change abruptly with the number of neighbours, which put steps of up to 75 meV per atom in the energies of their measured crystals as we scaled the cells. Such steps turned up with Cr, Mn, Fe, Co, Ni, Ge, Mo, Tc, Ru, Pd, In, Sn, W, Re, Tl and Pb, though seldom with some of them."}, "structure": {"cell": {"a": 6.05, "c": 8.319}, "sites": [["Li", "4a", 0, 0.2155, 0], ["Zn", "4c", 0.2587, 0.2587, 0.625], ["Nb", "4b", 0.5, 0.2121, 0], ["O", "8d", 0.0157, 0.2619, 0.2521], ["O", "8d", 0.265, 0.4809, 0.0152]], "relaxed_in": "r²SCAN+D3", "starting_structure": "a measured one from the Crystallography Open Database", "before_relaxation": {"space_group": "P4_322", "cell": {"a": 6.08, "c": 8.399}, "sites": [["Li", "4a", 0, 0.2254, 0], ["Zn", "4c", 0.2619, 0.2619, 0.625], ["Nb", "4b", 0.5, 0.2156, 0], ["O", "8d", 0.0186, 0.2637, 0.2549], ["O", "8d", 0.2679, 0.4794, 0.0172]]}}, "values": {"volume_Å3_per_atom": 10.88, "density_g_per_cm3": 5.0, "formation_energy_eV_per_atom": -2.482, "band_gap_eV": 3.44, "least_direct_gap_eV": 3.59, "magnetic_order": "none"}, "measured": ["Measured at an unlisted temperature: a = 6.080 Å and c = 8.399 Å (Marin et al., Journal of Solid State Chemistry 113, 413, 1994; COD 1544336). The relaxed volume is 1.9% smaller. In the measured cell, the relaxed fractional coordinates put every atom within 0.06 Å of its measured place."], "notes_on_the_results": {"notes": ["Relaxed LiZnNbO₄: space group P4_322, 28 atoms in the primitive cell, 10.88 Å³ per atom, 5.00 g/cm³", "Neighbours: Li has 6 O (2 at 1.99, 2 at 2.12 and 2 at 2.27 Å) [LiO₆ octahedron, uneven bonds, angles 80 to 105°]. Zn has 4 O (2 at 1.95 and 2 at 1.96 Å) [ZnO₄ tetrahedron]. Nb has 6 O (2 at 1.87, 2 at 1.98 and 2 at 2.16 Å) [NbO₆ octahedron, uneven bonds, angles 77 to 101°]. O1 has 1 Nb at 1.87 Å, 1 Zn at 1.95 Å and 2 Li at 1.99 and 2.12 Å. O2 has 1 Zn at 1.96 Å, 2 Nb at 1.98 and 2.16 Å and 1 Li at 2.27 Å. The shortest Li–Li distance is 2.78 Å, Li–Nb 2.99 Å, Nb–Nb 3.22 Å, Zn–Nb 3.37 Å, Li–Zn 3.43 Å and Zn–Zn 3.58 Å.", "Formation energy: −2.482 eV per atom, from bcc Li (space group Im-3m), hcp Zn (space group P6_3/mmc), bcc Nb (space group Im-3m) and O₂ molecules.", "Magnetism: no moments survive from a start with parallel spins.", "Band gap (r²SCAN+D3): 3.44 eV, indirect, from M to Γ. The least direct gap is 3.59 eV, at Γ."]}, "run_times": {"this_calculation": ["The learned potential PET-MAD, first guess at the structure, which DFT may not use (28 atoms): 12 s on 4 vCPUs (Intel Xeon).", "r²SCAN+D3 single point, 2 runs (28 atoms): 16 s (36 k-points, spin-polarised) and 20 s (150 k-points) on 4 vCPUs (AMD EPYC).", "r²SCAN+D3 relaxation (28 atoms, 36 k-points, 6 steps): 9 s on 16 vCPUs (AMD EPYC).", "r²SCAN+D3 single point with band energies, 2 runs (28 atoms, 36 k-points): 7 s (bands at 22 k-points) and 11 s (bands at 65 k-points) on 16 vCPUs (AMD EPYC).", "r²SCAN+D3 single point with band energies (28 atoms, 36 k-points, bands at 12 k-points): 22 s on 4 vCPUs (AMD EPYC).", "s-dftd3, D3 dispersion energies at several volumes (28 atoms): 1 s on 4 vCPUs (AMD EPYC).", "Together these used 12 vCPU-minutes."]}}